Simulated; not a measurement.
{"material": "amorphous SiO₂/largely crystalline HfO₂ with an oxide layer of 75% La and 25% Li", "family": "dipole layers between amorphous silica and largely crystalline hafnia", "design": {"dopant": "La", "codopant": "Li", "share": 25}, "added_cations_1e14_per_cm2": {"La": 5.44, "Li": 1.81}, "method": "Learned potentials made this structure. NEP89 quenched the two films, and PET-MAD relaxed them, and then, with every mass set to 25 u, melted the middle of the stack at 5000 K, held it at 3200 K for 4.5 ps, cooled it to 1400 K in 9 ps and then to 100 K, and relaxed it. r²SCAN at 500 eV (PAW, Γ point, dipole correction) then relaxed it for up to 12 steps, towards 0.12 eV/Å. Atoms tagged 0 stayed where the potentials put them, and those tagged 2 moved as one body. The undoped stacks' and crystalline oxides' values were calculated beforehand in the DFT code, with the same PAW files. A threshold shift is the vacuum step of a blank, which is the same stack with a layer of HfO₂, less this stack's.", "check_against_measurements": "This method missed its check: for six elements, differences between mean shifts were 0.32 V off, where 0.25 was allowed and predicting no change gives 0.44. That supports a large change's direction, and not its size. The other quantities are unchecked. No measured shift was compared for Li.", "limits": "There is no silicon channel, gate metal or fixed charge, and the layer was put at the interface by hand. The potentials have no explicit long-range electrostatics. PET-MAD's energies favour large dipoles more than r²SCAN's do, so it probably exaggerates differences between layers. The slab's free faces can set its gap. The melt's height is fixed by an assumed volume for each oxide, which the added thickness mostly repeats.", "note": "This is one small glass. Its step scatters from glass to glass by 0.6 to 1.2 V, depending on the layer, so only the mean of many is a prediction. A state's shares are as the DFT code divides it among the atoms, and another division would give other shares.", "zero_of_the_shifts": "The blank only adds HfO₂ to HfO₂, which should shift nothing, yet its vacuum step lies 0.26 ± 0.05 V from that of the stack with no layer, for an unknown cause. So the zero of these shifts is unsure by about that much, and those from the blank were mostly more negative than the measured ones.", "threshold_shift_of_all_cells_V": {"mean": -0.738, "standard_error": 0.068, "cells": 127, "mean_from_the_stack_with_no_layer": -0.471}, "r2SCAN": {"vacuum_step_hafnia_less_silica_eV": 0.764, "slab_gap_eV": 3.333, "highest_filled_state_shares": {"O": 0.95, "Si": 0.0, "Hf": 0.05, "La": 0.0, "Li": 0.0}, "lowest_empty_state_shares": {"O": 0.69, "Si": 0.23, "Hf": 0.0, "La": 0.07, "Li": 0.01}, "threshold_shift_V": -2.179, "largest_force_left_eV_per_angstrom": 0.068, "dopants": {"La": {"effective_coordination_number": 5.34, "oxygen_bond_angstrom": 2.43, "share_of_its_oxygens_on_Si": 0.48, "share_of_its_oxygens_on_Hf": 0.56}, "Li": {"effective_coordination_number": 3.69, "oxygen_bond_angstrom": 2.083, "share_of_its_oxygens_on_Si": 0.67, "share_of_its_oxygens_on_Hf": 0.33}}, "Si_O_Si_bridges": 43, "oxygens_on_one_Si": 10, "O_O_bonds": 0}, "structure_from_the_learned_potentials": {"cell_angstrom": [10.5, 10.5, 29.0], "elements": "O O O O O Si Si O Si Si Si O Si Si O O O Si O Si Si O O Si Si Si O O O O O Si O O O O O O O O Si O O O Si O O O O O O O O Si O O O Si Si O Si Si Si O Si O Si O O O O O Hf O O O Hf O Hf O O O O O O O Hf O O O Hf Hf O O O O Hf O O O O O O Hf Hf O Hf O Hf O O Hf O O Hf Hf O O Hf O Hf O Hf O Hf O Hf O O Hf O Hf O O Hf O O O O O O O Hf Hf O La La La O O La La O Li O O O La O O O Li", "tags": "101011000000111100101101001100010011001110100001010111001011010010110110211222221212112212212221212111111112222111222112211211122212121221211211111111111111111111", "positions_angstrom": [[9.324, 6.917, 11.513], [6.463, 9.793, 5.356], [7.33, 5.065, 12.336], [7.145, 3.904, 5.737], [5.434, 4.497, 14.111], [9.366, 0.86, 9.107], [5.062, 9.721, 6.194], [4.737, 3.018, 6.28], [2.286, 0.317, 6.273], [1.471, 7.931, 7.542], [6.609, 5.971, 8.629], [3.157, 4.156, 8.01], [3.099, 5.424, 11.809], [8.247, 5.81, 11.119], [1.33, 8.249, 9.175], [1.173, 9.245, 11.619], [5.326, 6.929, 8.254], [5.747, 4.28, 6.471], [4.554, 7.34, 14.284], [3.699, 2.698, 7.47], [1.238, 9.65, 10.073], [2.407, 2.77, 10.095], [3.79, 0.089, 5.637], [1.628, 4.065, 14.232], [8.681, 3.822, 6.304], [6.807, 9.943, 8.623], [10.159, 10.166, 9.874], [4.538, 8.908, 12.025], [4.597, 8.189, 6.084], [6.177, 4.528, 8.022], [0.676, 4.201, 8.648], [3.428, 1.51, 9.897], [8.748, 3.639, 7.924], [8.982, 10.395, 5.417], [2.34, 5.379, 10.34], [6.959, 6.133, 10.171], [1.889, 9.407, 6.985], [8.011, 6.479, 7.908], [9.777, 2.232, 9.844], [7.748, 0.685, 9.157], [2.155, 4.156, 9.286], [4.516, 2.015, 8.688], [10.009, 1.104, 12.683], [9.978, 0.842, 7.633], [9.97, 1.032, 6.017], [5.452, 10.163, 7.733], [8.366, 7.775, 5.594], [2.432, 0.208, 9.667], [2.732, 6.909, 7.29], [2.622, 8.966, 14.036], [0.962, 0.732, 5.409], [4.765, 1.211, 13.94], [4.167, 1.27, 11.304], [3.677, 8.088, 13.176], [9.45, 2.54, 5.658], [2.49, 1.681, 7.147], [4.65, 4.98, 11.604], [7.912, 9.303, 5.935], [6.085, 9.189, 11.624], [6.366, 9.176, 9.994], [9.066, 6.73, 6.648], [5.802, 4.361, 12.585], [4.341, 6.862, 6.945], [4.889, 5.607, 6.04], [5.32, 1.372, 12.467], [9.337, 5.275, 5.967], [9.71, 3.716, 9.206], [6.462, 0.241, 12.1], [0.046, 7.358, 6.979], [2.855, 6.949, 12.261], [9.106, 4.6, 10.408], [7.828, 9.237, 7.568], [9.852, 9.428, 22.104], [9.828, 6.213, 20.0], [7.511, 1.724, 15.192], [0.465, 0.678, 21.825], [7.184, 7.678, 23.195], [6.033, 2.428, 23.634], [4.593, 2.426, 22.115], [3.224, 9.42, 23.577], [4.435, 9.625, 19.913], [0.78, 5.928, 23.64], [9.381, 3.574, 17.188], [6.033, 5.931, 23.634], [7.021, 1.597, 18.862], [7.158, 9.477, 19.194], [7.185, 4.179, 23.2], [3.223, 5.923, 23.588], [9.546, 2.35, 19.818], [0.466, 4.176, 21.828], [9.85, 2.428, 22.107], [6.222, 8.765, 17.411], [3.187, 0.676, 21.629], [5.713, 4.176, 21.819], [3.224, 2.419, 23.593], [9.816, 9.221, 19.897], [9.851, 5.928, 22.103], [8.976, 0.387, 17.396], [0.781, 2.426, 23.644], [2.278, 2.672, 14.714], [9.353, 7.112, 15.228], [3.664, 2.04, 17.942], [4.204, 8.306, 17.498], [3.269, 3.839, 19.228], [9.909, 5.243, 15.758], [2.159, 7.26, 18.782], [0.237, 7.612, 18.682], [5.714, 7.674, 21.809], [4.596, 5.924, 22.114], [3.19, 7.664, 21.629], [8.472, 2.432, 23.572], [7.899, 7.382, 19.629], [5.97, 7.344, 19.035], [3.939, 4.715, 17.513], [1.933, 7.674, 23.214], [1.931, 4.173, 23.22], [8.441, 4.178, 21.615], [8.698, 7.88, 17.869], [7.867, 2.258, 17.049], [8.44, 0.682, 21.615], [7.181, 0.679, 23.198], [4.378, 5.667, 19.858], [3.93, 7.712, 19.476], [8.472, 9.429, 23.565], [9.899, 4.276, 19.068], [1.332, 3.949, 19.147], [8.639, 0.44, 19.433], [3.188, 4.166, 21.636], [0.782, 9.426, 23.642], [4.598, 9.424, 22.106], [10.2, 9.744, 14.502], [1.933, 0.674, 23.216], [7.663, 5.398, 19.05], [0.469, 7.679, 21.82], [5.884, 5.359, 18.105], [6.033, 9.428, 23.628], [8.473, 5.932, 23.567], [4.648, 2.577, 20.071], [8.443, 7.676, 21.613], [5.564, 0.185, 17.097], [10.5, 5.855, 17.605], [5.711, 0.678, 21.813], [5.055, 0.919, 18.969], [9.34, 9.032, 16.157], [0.019, 3.894, 14.108], [4.445, 2.865, 15.896], [1.502, 0.513, 13.653], [8.562, 2.794, 13.467], [7.291, 9.009, 15.678], [6.136, 2.793, 12.193], [6.941, 6.658, 14.544], [2.653, 7.391, 16.131], [8.197, 4.66, 14.974], [0.812, 7.082, 10.977], [6.176, 6.654, 16.655], [6.355, 3.593, 17.159], [7.099, 8.269, 12.441], [9.284, 9.352, 12.419], [2.319, 4.422, 12.788], [1.627, 5.34, 15.254], [0.676, 8.598, 16.962], [6.285, 0.225, 15.211]]}, "structure_after_r2SCAN": {"cell_angstrom": [10.5, 10.5, 29.0], "elements": "O O O O O Si Si O Si Si Si O Si Si O O O Si O Si Si O O Si Si Si O O O O O Si O O O O O O O O Si O O O Si O O O O O O O O Si O O O Si Si O Si Si Si O Si O Si O O O O O Hf O O O Hf O Hf O O O O O O O Hf O O O Hf Hf O O O O Hf O O O O O O Hf Hf O Hf O Hf O O Hf O O Hf Hf O O Hf O Hf O Hf O Hf O Hf O O Hf O Hf O O Hf O O O O O O O Hf Hf O La La La O O La La O Li O O O La O O O Li", "tags": "101011000000111100101101001100010011001110100001010111001011010010110110211222221212112212212221212111111112222111222112211211122212121221211211111111111111111111", "positions_angstrom": [[9.417, 6.898, 11.532], [6.463, 9.793, 5.356], [7.448, 5.034, 12.284], [7.145, 3.904, 5.737], [5.624, 4.375, 14.056], [9.385, 0.84, 9.121], [5.062, 9.721, 6.194], [4.737, 3.018, 6.28], [2.286, 0.317, 6.273], [1.471, 7.931, 7.542], [6.609, 5.971, 8.629], [3.157, 4.156, 8.01], [3.266, 5.351, 11.75], [8.324, 5.83, 11.092], [1.356, 8.243, 9.154], [1.262, 9.154, 11.597], [5.326, 6.929, 8.254], [5.747, 4.28, 6.471], [4.858, 7.189, 14.141], [3.699, 2.698, 7.47], [1.278, 9.616, 10.071], [2.406, 2.736, 10.069], [3.79, 0.089, 5.637], [1.962, 3.891, 14.15], [8.681, 3.822, 6.304], [6.807, 9.943, 8.623], [10.206, 10.157, 9.872], [4.663, 8.823, 11.938], [4.597, 8.189, 6.084], [6.177, 4.528, 8.022], [0.676, 4.201, 8.648], [3.453, 1.494, 9.908], [8.748, 3.639, 7.924], [8.982, 10.395, 5.417], [2.445, 5.351, 10.315], [7.021, 6.149, 10.153], [1.889, 9.407, 6.985], [8.011, 6.479, 7.908], [9.779, 2.224, 9.842], [7.761, 0.678, 9.148], [2.16, 4.139, 9.287], [4.516, 2.015, 8.688], [10.225, 1.033, 12.64], [9.978, 0.842, 7.633], [9.97, 1.032, 6.017], [5.452, 10.163, 7.733], [8.366, 7.775, 5.594], [2.469, 0.183, 9.673], [2.732, 6.909, 7.29], [2.915, 8.868, 14.031], [0.962, 0.732, 5.409], [5.033, 1.102, 13.867], [4.223, 1.255, 11.299], [3.902, 7.975, 13.132], [9.45, 2.54, 5.658], [2.49, 1.681, 7.147], [4.825, 4.953, 11.523], [7.912, 9.303, 5.935], [6.205, 9.124, 11.558], [6.414, 9.083, 9.924], [9.066, 6.73, 6.648], [5.948, 4.299, 12.52], [4.341, 6.862, 6.945], [4.889, 5.607, 6.04], [5.483, 1.326, 12.373], [9.337, 5.275, 5.967], [9.721, 3.705, 9.198], [6.585, 0.197, 11.922], [0.046, 7.358, 6.979], [2.991, 6.857, 12.26], [9.152, 4.61, 10.379], [7.828, 9.237, 7.568], [10.511, 9.278, 21.942], [10.394, 6.053, 19.852], [7.888, 1.6, 15.039], [1.124, 0.528, 21.663], [7.843, 7.527, 23.033], [6.691, 2.278, 23.472], [5.252, 2.276, 21.953], [3.883, 9.269, 23.415], [5.044, 9.46, 19.757], [1.439, 5.778, 23.478], [9.806, 3.434, 17.038], [6.692, 5.781, 23.472], [7.584, 1.42, 18.751], [7.753, 9.305, 19.088], [7.843, 4.028, 23.038], [3.882, 5.772, 23.426], [10.145, 2.183, 19.64], [1.125, 4.026, 21.666], [10.508, 2.278, 21.945], [6.747, 8.637, 17.329], [3.846, 0.526, 21.468], [6.372, 4.026, 21.657], [3.883, 2.268, 23.431], [10.446, 9.091, 19.733], [10.51, 5.778, 21.941], [9.498, 0.229, 17.229], [1.44, 2.275, 23.482], [2.642, 2.525, 14.649], [9.768, 6.98, 15.092], [4.133, 1.891, 17.887], [4.734, 8.166, 17.371], [3.795, 3.682, 19.107], [10.304, 5.117, 15.646], [2.705, 7.076, 18.66], [0.787, 7.463, 18.577], [6.373, 7.524, 21.647], [5.254, 5.774, 21.952], [3.849, 7.514, 21.467], [9.13, 2.281, 23.41], [8.433, 7.211, 19.519], [6.516, 7.189, 18.901], [4.426, 4.591, 17.379], [2.591, 7.523, 23.052], [2.59, 4.023, 23.058], [9.099, 4.028, 21.454], [9.22, 7.709, 17.76], [8.328, 2.073, 16.912], [9.099, 0.532, 21.453], [7.84, 0.528, 23.036], [4.961, 5.508, 19.701], [4.484, 7.555, 19.34], [9.13, 9.278, 23.403], [10.412, 4.12, 18.91], [1.862, 3.814, 18.988], [9.226, 0.295, 19.292], [3.847, 4.015, 21.474], [1.44, 9.275, 23.48], [5.256, 9.274, 21.944], [10.568, 9.63, 14.414], [2.592, 0.524, 23.054], [8.206, 5.229, 18.905], [1.127, 7.528, 21.658], [6.408, 5.183, 17.994], [6.692, 9.278, 23.466], [9.131, 5.782, 23.405], [5.289, 2.483, 19.913], [9.101, 7.526, 21.451], [6.095, 0.07, 17.01], [10.994, 5.706, 17.453], [6.37, 0.528, 21.651], [5.587, 0.79, 18.882], [9.829, 8.855, 16.088], [0.357, 3.706, 14.041], [4.865, 2.703, 15.823], [1.798, 0.413, 13.629], [8.821, 2.796, 13.33], [7.764, 8.88, 15.555], [6.275, 2.746, 12.065], [7.324, 6.573, 14.443], [3.149, 7.128, 16.103], [8.554, 4.576, 14.837], [1.018, 7.156, 11.284], [6.665, 6.504, 16.551], [6.817, 3.399, 17.066], [7.234, 8.243, 12.384], [9.405, 9.373, 12.488], [2.577, 4.249, 12.677], [1.995, 5.183, 15.131], [1.182, 8.41, 16.827], [6.721, 0.071, 15.132]]}, "run_times": ["melt and quench of 2 cells with the learned potential PET-MAD, 64 runs (162 atoms): 2,010 to 5,324 s each on 4 vCPUs (AMD EPYC, Intel Xeon).", "r²SCAN relaxation, 127 runs (162 atoms): 122 to 1,111 s each on 16 vCPUs (AMD EPYC, Intel Xeon).", "HSE06 single point, 4 runs (162 atoms): 418 to 564 s each on 16 vCPUs (AMD EPYC)."]}